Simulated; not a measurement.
{"formula": "RbIO3", "space_group": "R3m", "property": "spontaneous polarisation and its reversal", "method": {"name": "r²SCAN, with a search for a non-polar structure from which the Berry phase could be followed, at 0 K", "program": "The DFT code, with our own scripts for that search", "known_error": "In our tests on eight crystals a second program repeated the reference's energy within about 4 meV per atom, but those references all had sound paths to their crystals, and lay less than 200 meV per atom above them."}, "notes": ["The reference was relaxed with its symmetry held, and is given with its own axes, origin and order of sites.", "The search went on to far references, which take a large shear, or a shift of over 1.2 Å for some atom or 0.56 Å as a root mean square.", "References were sought only in the crystal's primitive cell. An antipolar order that needs a larger cell wasn't tried, and could lie far lower, even below the crystal.", "The values leave out spin–orbit coupling.", "The remaining notes are on the crystal's structure and ground state.", "The gap in r²SCAN is typically 20 to 30% too narrow, by our tests.", "With spin–orbit coupling a gap in r²SCAN is usually too narrow, so it needn't be nearer the real one than the gap without."], "caution": "Some of these results are doubtful; see the notes after them.", "structure": {"cell": {"a": 6.404, "c": 7.915}, "sites": [["Rb", "3a", 0, 0, 0], ["I", "3a", 0, 0, 0.4878], ["O", "9b", 0.1445, 0.8555, 0.3796]], "relaxed_in": "r²SCAN", "starting_structure": "a calculated one from the Materials Project"}, "values": {"spontaneous_polarisation_μC_per_cm2": null, "switching_barrier_upper_bound_meV_per_atom": null, "polar_well_depth_upper_bound_meV_per_atom": null, "ideal_switching_field_upper_bound_MV_per_cm": null, "reference_energy_above_the_crystal_meV_per_atom": 290, "reference_structure": {"space_group": "Pm-3m", "cell": {"a": 4.202}, "sites": [["Rb", "1a", 0, 0, 0], ["I", "1b", 0.5, 0.5, 0.5], ["O", "3c", 0, 0.5, 0.5]]}}, "ground_state": {"method": "r²SCAN", "program": "dft", "energy_above_hull_meV_per_atom": 0, "magnetic_order": "none"}, "notes_on_the_results": {"notes": ["No polarisation or barrier is given. The reference is a non-polar structure halfway to the reversed crystal, but it has no gap, or one under 0.15 eV, in r²SCAN (whose gaps are usually too narrow). Each atom is taken straight to a nearby place of its kind in the reversed copy, so routes on which a group turns far, and most on which layers slide, aren't tried.", "With no path to it, a reference this high says little of how firmly the crystal is polar, and no depth is given for the polar well.", "A far one, in space group Cmmm, lies 620 meV per atom above the crystal. It gives no polarisation, since it has no gap, or one under 0.15 eV, in r²SCAN (whose gaps are usually too narrow)."]}, "run_times": {"this_property": ["r²SCAN relaxation, 4 runs (5 atoms): from 6 s (500 k-points, 5 steps) to 14 s (360 k-points, 7 steps) on 4 vCPUs (AMD EPYC), summing to 38 s.", "r²SCAN single point, 2 runs (5 atoms): 6 s (1,372 k-points) and 12 s (900 k-points) on 4 vCPUs (AMD EPYC).", "Together these used 3.7 vCPU-minutes."]}}